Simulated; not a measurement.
{"formula": "MnCrSe4", "space_group": "P2/m", "property": "relaxed structure and formation energy", "method": {"name": "r²SCAN+rVV10", "program": "dft", "known_error": "On layered crystals in our tests, it missed measured formation enthalpies by 0.08 eV per atom and volumes by 1.9% on average. Its competing phases and elements may have used one too. Put on one zero, their energies agreed within 0.13 meV per atom in nine of ten, but about one magnetic run in fifty ended in another state."}, "notes": ["The hull is built from a list of measured and predicted phases of these elements, in the same method. Most of those were relaxed by a learned potential and then loosely by DFT, which in a few left the potential's cell as it was.", "In our tests the cohesive energies of 22 transition metals missed by 0.4 eV per atom on average, and a compound carries its elements' errors in proportion.", "The states at the Fermi level are averaged over about 0.1 eV.", "A label such as Se1 counts that element's sites, in the structure's order.", "Our list of phases has no other structure of this formula, so none was compared.", "Without a U, r²SCAN+rVV10 can turn an insulating sulfide or selenide with moments into a metal, as r²SCAN did GaV₄S₈ in our tests, though most such metals had no gap in HSE06 either.", "r²SCAN+rVV10 can give a metal moments that are too large, or that the real one lacks, and can choose the wrong order."], "structure": {"cell": {"a": 5.651, "b": 3.551, "c": 6.134, "beta": 90.24}, "sites": [["Mn", "1a", 0, 0, 0], ["Cr", "1f", 0, 0.5, 0.5], ["Se", "2m", 0.2512, 0, 0.3331], ["Se", "2n", 0.247, 0.5, 0.8366]], "relaxed_in": "r²SCAN+rVV10", "before_relaxation": {"source": "a calculated one from the Alexandria database", "space_group": "P2/m", "cell": {"a": 5.919, "b": 3.537, "c": 6.113, "beta": 90.07}, "sites": [["Mn", "1a", 0, 0, 0], ["Cr", "1f", 0, 0.5, 0.5], ["Se", "2m", 0.2428, 0, 0.3324], ["Se", "2n", 0.2404, 0.5, 0.8358]]}}, "values": {"formation_energy_eV_per_atom": -0.69, "energy_above_hull_meV_per_atom": 1, "cohesive_energy_eV_per_atom": 3.69, "band_gap_eV": 0.0, "states_at_fermi_level_per_eV_per_atom": 0.33, "unenhanced_sommerfeld_coefficient_mJ_per_K2_per_mol_of_atoms": 0.77, "density_g_per_cm3": 5.7, "volume_Å3_per_atom": 20.51, "magnetic_order": "ferromagnetic", "kind_of_order_is_decided_in_this_method": true, "net_moment_μB_per_formula_unit": 5.3, "dimensions_of_bonding": 2, "is_polar": false, "nearest_neighbours_Å": {"Mn–Se": 2.47, "Cr–Se": 2.49}, "neighbours": {"Mn": "6 Se (4 at 2.47 and 2 at 2.48 Å) [MnSe₆ octahedron]", "Cr": "6 Se (2 at 2.49 and 4 at 2.50 Å) [CrSe₆ octahedron]", "Se1": "1 Mn at 2.48 Å and 2 Cr at 2.50 Å", "Se2": "2 Mn at 2.47 Å and 1 Cr at 2.49 Å"}, "shortest_distances_of_other_pairs_Å": {"Mn–Cr": 3.54, "Mn–Mn": 3.55, "Cr–Cr": 3.55}, "lowest_mixture_of_other_formulas": [{"formula": "MnCr2Se4", "space_group": "Fd-3m", "share_of_atoms": 0.583, "formation_energy_eV_per_atom": -0.891, "structure_is_by_analogy": true}, {"formula": "MnSe2", "space_group": "P-3m1", "share_of_atoms": 0.25, "formation_energy_eV_per_atom": -0.685, "structure_is_by_analogy": true}, {"formula": "Se", "share_of_atoms": 0.167}], "energy_above_that_mixture_meV_per_atom": 1}, "notes_on_the_results": {"notes": ["DFT reaches this structure both by itself and after a learned potential has taken the relaxation's first steps. No distortion of lower symmetry was looked for, except any that an order of spins or orbitals brings, so the crystal may be unstable against one.", "Through its 6 Se, Mn shares edges with 2 Mn and 4 Cr. Through its 6 Se, Cr shares edges with 4 Mn and 2 Cr.", "The strongest bonds, judged by their lengths, form layers, and the shortest contact between those is Se–Se at 3.47 Å.", "The formation energy is relative to antiferromagnetic δ-Mn (lower in r²SCAN+rVV10 than its usual form), antiferromagnetic bcc Cr and trigonal Se.", "The MnSe₂ in the mixture lies 50 meV per atom below a measured form, which is in space group Pa-3 (COD 1010097).", "The relaxed crystal is itself among the listed phases, one from Alexandria."]}, "run_times": {"relaxation_and_ground_state": ["The learned potential PET-OMat, first guess at the structure, which DFT may not use (6 atoms): 8 s on 4 vCPUs (Intel Xeon).", "r²SCAN+rVV10 single point, 2 runs (6 atoms, 72 k-points, spin-polarised): 11 to 12 s each on 4 vCPUs (AMD EPYC).", "r²SCAN+rVV10 single point, 16 runs (spin-polarised, light settings): from 8 s (12 atoms, 180 k-points) to 21 s (24 atoms, 96 k-points) on 16 vCPUs, summing to 3.8 min.", "r²SCAN+rVV10 relaxation, 9 runs (spin-polarised): from 13 s (6 atoms, 120 k-points, 5 steps) to 80 s (24 atoms, 192 k-points, 4 steps) on 16 vCPUs (AMD EPYC), summing to 5.1 min.", "r²SCAN+rVV10 single point with band energies (6 atoms, 768 k-points, bands at 486 k-points, spin-polarised): 34 s on 16 vCPUs (AMD EPYC).", "Together these used 2.6 vCPU-hours."]}}